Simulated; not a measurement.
{"formula": "Ba2MgIn2Sb4", "space_group": "C2/m", "property": "Mössbauer parameters", "of": {"nucleus": "121Sb"}, "method": {"name": "r²SCAN+rVV10", "program": "dft", "known_error": "In our tests its isomer shifts missed 16 measured ones by 0.5 mm/s on average, and its quadrupole couplings missed 83 measured ones of various elements, three of them Sb's, by 10% in the median."}, "notes": ["The parameters are for atoms at rest. Velocities are for the γ ray of 37.13 keV. The coupling is eQVzz, for the ground level's tabulated quadrupole moment Q of −543 mb (Stone, IAEA, INDC(NDS)-0833, 2021). A site's number counts its element's sites in the structure's order.", "The isomer shift is against InSb, from the density at the nucleus by a straight line that is fitted to the measured shifts of 16 sites. In our tests that line put InSb itself at +0.47 mm/s, and not at zero. How well it ranks similar crystals hasn't been tested.", "Spin–orbit coupling is left out, which can move the gradients at and beside In and Sb. In our tests it moved some heavy elements' by next to nothing, and Bi's in Bi₂Se₃ by over half.", "Where the asymmetry is near 1, the signs and Vzz's axis say little."], "caution": "Some of these results are doubtful; see the notes after them.", "values": {"sites": {"Sb1": {"isomer_shift_mm_per_s": 0.11, "quadrupole_coupling_mm_per_s": -7.71, "Vzz_1e21_V_per_m2": 17.6, "asymmetry": 0.53, "Vzz_axis": "along b"}, "Sb2": {"isomer_shift_mm_per_s": -0.65, "quadrupole_coupling_mm_per_s": 7.48, "Vzz_1e21_V_per_m2": -17.1, "asymmetry": 0.92, "Vzz_axis": "along b"}}, "mean_isomer_shift_mm_per_s": -0.27}, "structure": {"cell": {"a": 16.853, "b": 5.108, "c": 7.054, "beta": 110.46}, "sites": [["Ba", "4i", 0.1324, 0, 0.6033], ["Mg", "2a", 0, 0, 0], ["In", "4i", 0.3353, 0, 0.0001], ["Sb", "4i", 0.2017, 0, 0.1982], ["Sb", "4i", 0.4922, 0, 0.7367]], "relaxed_in": "r²SCAN+rVV10", "starting_structure": "a calculated one from the Alexandria database"}, "ground_state": {"method": "r²SCAN+rVV10", "program": "dft", "energy_above_hull_meV_per_atom": 63, "magnetic_order": "none"}, "notes_on_the_results": {"notes": ["At Sb2, a coarser mesh of k-points changes the quadrupole coupling by 0.87 mm/s.", "By Löwdin's projections, Sb1's valence shell holds 1.54 s and 3.72 p electrons, of which the p orbital along the axis of Vzz holds 1.07 electrons, and the two across it 1.32 each on average; Sb2's valence shell holds 1.66 s and 3.77 p electrons, of which the p orbital along the axis of Vzz holds 1.45 electrons, and the two across it 1.16 each on average. These counts move charge from anions to cations, so they compare only between sites with like neighbours, and to about 0.03 electron. In our tests such counts followed large changes of a gradient, but not always those of about 10%. In a few test crystals an s electron was worth about −19 mm/s of shift, and a p electron +1."]}, "run_times": {"this_property": ["r²SCAN+rVV10 single point with electric field gradients, 2 runs (9 atoms): 24 s (720 k-points) and 47 s (1,536 k-points) on 16 vCPUs (AMD EPYC).", "r²SCAN+rVV10 single point (9 atoms, 320 k-points): 42 s on 16 vCPUs (Intel Xeon).", "Together these used 30 vCPU-minutes."]}}